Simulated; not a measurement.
{"what": "The passage of one Pt atom through monolayer 1H-MoTe₂ with no defect.", "series": ["Metals through monolayer 1H-MoTe₂ with no defect (the metal changes)", "Pt through openings in monolayer 1H-MoTe₂ (the opening changes)", "Pt through sheets with no defect (the sheet changes)"], "method": "Plane-wave PAW DFT in our DFT code, with a smooth cutoff about 570 eV, Gaussian smearing of 0.01 eV, a dipole correction and a search for lower electronic states at each minimum and top. Structures, and every value that names no other method, are from r²SCAN+rVV10 on Γ alone, at its own lattice constant. The values of HSE06+rVV10, rev-vdW-DF2, RPBE are single points at those structures, and not their own minima or saddles. HSE06's rVV10 has our DFT code's own fitted damping. RPBE has no dispersion. Each value under energies includes the change that r²SCAN+rVV10 gave on a Γ-centred 3×3 k-mesh. The periodic cell is neutral, with one guest, and the sheet free-standing, with no substrate, metal film or field. Energies are static, with no zero-point or thermal terms, and with collinear spin and no spin–orbit coupling.", "search": "The learned potential PET-MAD-S 1.6 proposed the structures: it dropped the atom on up to ten spots of each face (or of one, where they're alike) and put it at 16 random places in the sheet, all within 2.6 Å of the cell's middle, and relaxed 9 ways through, of which 2 had their minima relaxed in DFT. The minima and tops given here were then relaxed in r²SCAN+rVV10, with every atom free and the cell fixed, the tops by a climbing elastic band. The atom was also dropped on any of the usual sites that those lacked in r²SCAN+rVV10 itself. The path is the lowest over all those hops, which may be joined through copies by symmetry. Hops that looked far lower than the highest weren't climbed. No path was tried on which the atom stays behind in place of one of the sheet's, so a lower route may exist.", "lab_check": "The barriers are unchecked, as we found no measured one for a metal's passage through a known opening. Against related measurements, mostly on supported sheets or bulk crystals, r²SCAN+rVV10 missed two of our marks. Taking a top under the free atom's energy plus 0.3 eV as passable, it gave 4 of 5 reported outcomes (3 of them inferred with DFT's help), but not the only one that was blocked, Au at bilayer silica. For K on graphene it gave a binding 46% (0.46 eV) stronger, and a height just over 7% lower, than those on graphite, against marks of 25% and 7%. It met our marks on 6 bond lengths in graphene's holes (1.2% off on average; 4 are EXAFS fits of N-doped carbon powders) and on adatoms' sites and magnetism (5 of 6 right, but not Co's site).", "known_errors": "The search can miss a lower path or minimum. A second one, with other random starts and twice the effort, moved 5 of 58 random cases' barriers by over 0.1 eV: one down by 0.4 eV (53%), and four up by 8 to 14%. Another learned potential led DFT to a barrier over 0.1 eV lower in 2 of 27 (by 4 to 5%), and to such a deeper minimum in 1 of 28 (by 7% of its binding). Cells about twice as large moved 10 barriers by 0.05 eV on average (1.5% of their mean, but 45% of the smallest), and their binding energies by up to 7%, though the cases that depend most on the k-mesh weren't among them. In 4 cases VASP, on the same structures, differed by up to 0.02 eV in the barrier (at most 8%) and up to 0.13 eV in the binding energy (29% of that one).", "definitions": "A minimum counts if the guest has pulled none of the sheet's atoms from its place, or else only where no other was found. A landing is the lowest such one that an atom dropped from that side relaxed into, which can lie within the sheet, or at which the proposed paths stopped at over 2.3 Å from the middle on that side, if the way from there has the same top. A barrier is the path's top over that landing, so it leaves out the energy to get away again afterwards. The binding energy is the free atom's and the empty sheet's, less that of the deepest minimum that counts, which needn't lie on the path. A height is over the sheet's middle plane, as that lies about the atom. The solid metal is fcc Pt.", "empty_sheet": {"cell": "Mo21Te42", "unstrained_lattice_constant_A": 3.54, "faces_are_alike": true, "widest_straight_channel_radius_to_the_nuclei_A": 2.04, "cell_moment_muB": {"r²SCAN+rVV10": 0.0, "HSE06+rVV10": 0.0, "rev-vdW-DF2": 0.0, "RPBE": 0.0}, "highest_filled_and_lowest_empty_level_from_the_upper_vacuum_eV": {"r²SCAN+rVV10": [-5.07, -3.9], "HSE06+rVV10": [-5.31, -3.77]}}, "free_atom_moment_muB": {"r²SCAN+rVV10": 2.0, "HSE06+rVV10": 2.0, "rev-vdW-DF2": 2.0, "RPBE": 2.0}, "outcome": "A trap lies on the path, out of which the atom has to climb about 1.3 eV in r²SCAN+rVV10, more than the barrier from above. In its deepest minimum the guest has opened a bond of the sheet, and pushed one Mo 1.7 Å from its site. That minimum still counts, as each atom keeps at least half of its bonds.", "energies": {"barrier_from_above_eV": {"r²SCAN+rVV10": 0.93, "HSE06+rVV10": 0.99, "rev-vdW-DF2": 0.87, "RPBE": 0.9}, "binding_energy_eV": {"r²SCAN+rVV10": 4.12, "HSE06+rVV10": 4.39, "rev-vdW-DF2": 3.9, "RPBE": 2.61}, "top_over_the_free_atom_eV": {"r²SCAN+rVV10": -2.7, "HSE06+rVV10": -2.52, "rev-vdW-DF2": -2.65, "RPBE": -1.73}, "top_over_the_deepest_minimum_eV": {"r²SCAN+rVV10": 1.42, "HSE06+rVV10": 1.87, "rev-vdW-DF2": 1.25, "RPBE": 0.88}, "deepest_minimum_over_the_solid_metal_eV": {"r²SCAN+rVV10": 1.99}, "top_over_the_solid_metal_eV": {"r²SCAN+rVV10": 3.41}}, "agreement": {"barrier_from_above": "The 4 functionals span 0.12 eV (13% of r²SCAN+rVV10's value), and agree on the sign.", "binding_energy": "The 4 functionals span 1.78 eV (43% of r²SCAN+rVV10's value), and agree on the sign.", "top_over_the_free_atom": "The 4 functionals span 0.97 eV (36% of r²SCAN+rVV10's value), and agree on the sign."}, "landing_from_above": {"height_A": 2.84, "nearest_neighbours_A": {"Te": [2.52, 2.52, 2.52], "Mo": [2.81]}, "guest_hirshfeld_moment_muB": 0.0, "guest_bader_charge_e": -0.5, "largest_move_of_a_sheet_atom_A": 0.25, "cell_moment_muB": {"r²SCAN+rVV10": 0.0, "HSE06+rVV10": 0.0, "rev-vdW-DF2": 0.0, "RPBE": 0.0}, "highest_filled_and_lowest_empty_level_from_the_upper_vacuum_eV": {"r²SCAN+rVV10": [-5.03, -3.86], "HSE06+rVV10": [-5.28, -3.75]}}, "deepest_minimum": {"height_A": -0.0, "nearest_neighbours_A": {"Mo": [2.57, 2.78, 2.81], "Te": [2.57, 2.57, 2.67, 2.67]}, "guest_hirshfeld_moment_muB": 0.01, "guest_bader_charge_e": -0.68, "sheet_bonds_opened": ["Mo–Te from 2.72 to 4.22 Å", "Mo–Te from 2.72 to 4.22 Å"], "sheet_bonds_made": ["Mo–Mo from 3.54 to 2.61 Å", "Mo–Te from 4.46 to 2.85 Å", "Mo–Te from 4.46 to 2.85 Å", "Mo–Mo from 3.54 to 2.61 Å"], "largest_move_of_a_sheet_atom_A": 1.68, "cell_moment_muB": {"r²SCAN+rVV10": 0.0, "HSE06+rVV10": 0.0, "rev-vdW-DF2": 0.0, "RPBE": 0.0}, "highest_filled_and_lowest_empty_level_from_the_upper_vacuum_eV": {"r²SCAN+rVV10": [-4.66, -4.18], "HSE06+rVV10": [-4.93, -4.08]}}, "top_of_the_path": {"height_A": 2.68, "nearest_neighbours_A": {"Te": [2.48, 2.48, 2.48]}, "guest_hirshfeld_moment_muB": 0.0, "guest_bader_charge_e": -0.44, "largest_move_of_a_sheet_atom_A": 0.31, "cell_moment_muB": {"r²SCAN+rVV10": 0.0, "HSE06+rVV10": 0.0, "rev-vdW-DF2": 0.0, "RPBE": 0.0}, "highest_filled_and_lowest_empty_level_from_the_upper_vacuum_eV": {"r²SCAN+rVV10": [-5.08, -3.94], "HSE06+rVV10": [-5.32, -3.8]}, "energy_of_bending_the_sheet_alone_eV": 0.76}, "path": {"about": "From above to below, in r²SCAN+rVV10, without the finer mesh. Energies count from the landing from above, and the images' include the smearing's entropy.", "steps": [{"minimum_eV": 0.0, "height_A": 2.84, "nearest_neighbours_A": {"Te": [2.52, 2.52, 2.52], "Mo": [2.81]}}, {"hop": "climbed", "top_eV": 0.75, "images_height_A": [2.84, 3.18, 3.5, 3.48, 3.37], "images_eV": [0.0, 0.44, 0.75, 0.72, 0.61], "images_cell_moment_muB": [0, 0, 0, 0, 0]}, {"minimum_eV": 0.61, "height_A": 3.37, "nearest_neighbours_A": {"Te": [2.58, 2.58, 2.58]}}, {"hop": "climbed", "top_eV": 0.9, "images_height_A": [3.37, 2.68, 2.13, 1.59, 1.01, 0.72], "images_eV": [0.61, 0.9, 0.67, 0.44, -0.19, -0.41], "images_cell_moment_muB": [0, 0, 0, 0, 0, 0]}, {"minimum_eV": -0.41, "height_A": 0.72, "nearest_neighbours_A": {"Mo": [2.48, 2.48, 2.49], "Te": [2.59, 2.59, 2.59]}}, {"hop": "climbed", "top_eV": 0.25, "images_height_A": [0.72, 0.54, -0.0, -0.54, -0.72], "images_eV": [-0.41, -0.27, 0.25, -0.26, -0.41], "images_cell_moment_muB": [0, 0, 0, 0, 0]}, {"minimum_eV": -0.41, "height_A": -0.72, "nearest_neighbours_A": {"Mo": [2.48, 2.48, 2.49], "Te": [2.59, 2.59, 2.59]}}, {"hop": "a copy of another by symmetry", "top_eV": 0.9, "images_height_A": [-0.72, -1.01, -1.59, -2.13, -2.68, -3.37], "images_eV": [-0.41, -0.19, 0.44, 0.67, 0.9, 0.61], "images_cell_moment_muB": [0, 0, 0, 0, 0, 0]}, {"minimum_eV": 0.61, "height_A": -3.37, "nearest_neighbours_A": {"Te": [2.58, 2.58, 2.58]}}, {"hop": "a copy of another by symmetry", "top_eV": 0.75, "images_height_A": [-3.37, -3.48, -3.5, -3.18, -2.84], "images_eV": [0.61, 0.72, 0.75, 0.44, 0.0], "images_cell_moment_muB": [0, 0, 0, 0, 0]}, {"minimum_eV": 0.0, "height_A": -2.84, "nearest_neighbours_A": {"Te": [2.52, 2.52, 2.52], "Mo": [2.81]}}], "higher_paths_tops_eV": [1.25]}, "structures": {"about": "Cartesian positions in Å, from r²SCAN+rVV10, of the guest and of 24 of the sheet's atoms about its way.", "cell": [[15.928, 3.065, 0.0], [-10.619, 12.261, 0.0], [0.0, 0.0, 18.0]], "empty": ["Mo 0.00 2.04 0.00", "Te 1.77 1.02 1.80", "Te 1.77 1.02 -1.80", "Mo -1.77 5.11 0.00", "Te 0.00 4.09 1.80", "Te 0.00 4.09 -1.80", "Mo 5.31 -1.02 0.00", "Mo 3.54 2.04 0.00", "Te 5.31 1.02 1.80", "Te 5.31 1.02 -1.80", "Te -3.54 -2.04 1.80", "Te -3.54 -2.04 -1.80", "Te -5.31 1.02 1.80", "Mo 0.00 -4.09 0.00", "Mo -1.77 -1.02 0.00", "Te 0.00 -2.04 1.80", "Te 0.00 -2.04 -1.80", "Mo -3.54 2.04 0.00", "Te -1.77 1.02 1.80", "Te -1.77 1.02 -1.80", "Mo 3.54 -4.09 0.00", "Mo 1.77 -1.02 0.00", "Te 3.54 -2.04 1.80", "Te 3.54 -2.04 -1.80"], "landing_from_above": ["Pt 0.00 2.04 2.96", "Mo 0.00 2.04 0.15", "Te 1.98 0.90 1.89", "Te 1.73 1.04 -1.69", "Mo -1.81 5.14 0.02", "Te 0.00 4.32 1.89", "Te 0.00 4.04 -1.69", "Mo 5.31 -1.02 -0.02", "Mo 3.58 2.07 0.02", "Te 5.37 1.02 1.79", "Te 5.30 1.03 -1.81", "Te -3.57 -2.09 1.79", "Te -3.53 -2.04 -1.81", "Te -5.37 1.01 1.79", "Mo 0.00 -4.08 -0.01", "Mo -1.77 -1.07 0.02", "Te 0.00 -2.07 1.82", "Te 0.00 -2.03 -1.80", "Mo -3.58 2.06 0.02", "Te -1.97 0.90 1.89", "Te -1.73 1.04 -1.69", "Mo 3.55 -4.10 -0.03", "Mo 1.78 -1.07 0.02", "Te 3.57 -2.09 1.79", "Te 3.53 -2.04 -1.81"], "deepest_minimum": ["Pt -2.87 -0.40 0.00", "Mo 0.13 2.24 0.00", "Te 1.78 1.04 1.80", "Te 1.78 1.04 -1.80", "Mo -1.78 5.11 0.00", "Te 0.00 4.19 1.85", "Te 0.00 4.19 -1.85", "Mo 5.31 -1.01 0.00", "Mo 3.52 2.07 0.00", "Te 5.25 1.04 1.80", "Te 5.25 1.04 -1.80", "Te -3.77 -2.11 1.84", "Te -3.77 -2.12 -1.85", "Te -5.34 1.04 1.76", "Mo 0.42 -4.17 0.00", "Mo -1.73 -2.70 0.00", "Te 0.17 -2.07 1.81", "Te 0.17 -2.07 -1.81", "Mo -3.60 2.32 0.00", "Te -1.73 1.17 1.69", "Te -1.73 1.17 -1.69", "Mo 3.59 -4.12 0.00", "Mo 1.91 -1.01 0.00", "Te 3.60 -2.07 1.82", "Te 3.60 -2.07 -1.82"], "top_of_the_path": ["Pt 0.00 0.00 2.81", "Mo 0.00 2.05 0.16", "Te 2.01 1.16 1.94", "Te 1.74 1.01 -1.66", "Mo -1.78 5.11 0.00", "Te 0.00 4.14 1.85", "Te -0.01 4.01 -1.73", "Mo 5.32 -1.01 0.00", "Mo 3.62 2.09 -0.03", "Te 5.38 1.04 1.77", "Te 5.33 1.01 -1.83", "Te -3.58 -2.07 1.85", "Te -3.46 -2.01 -1.73", "Te -5.38 1.04 1.76", "Mo 0.00 -4.18 -0.03", "Mo -1.78 -1.03 0.16", "Te 0.00 -2.32 1.94", "Te 0.00 -2.02 -1.66", "Mo -3.62 2.09 -0.03", "Te -2.01 1.16 1.94", "Te -1.75 1.01 -1.66", "Mo 3.53 -4.08 -0.01", "Mo 1.78 -1.02 0.16", "Te 3.59 -2.07 1.85", "Te 3.48 -1.99 -1.73"]}, "run_times": ["relaxation with r²SCAN+rVV10 in our DFT code (3 atoms): 9 s on 8 vCPUs (AMD EPYC).", "starting structures, relaxed by the learned potential PET-MAD-S 1.6 (63 atoms): 33 s on 4 vCPUs (AMD EPYC).", "r²SCAN+rVV10 relaxations in our DFT code, with searches for lower electronic states, 10 runs (63 to 64 atoms): 117 to 2,133 s each on 16 vCPUs (AMD EPYC, Intel Xeon).", "a search for resting places and paths, by the learned potential PET-MAD-S 1.6 (64 atoms): 728 s on 8 vCPUs (AMD EPYC).", "r²SCAN+rVV10 climbing elastic band in our DFT code, with a search for lower electronic states at its top, 4 runs (64 atoms): 429 to 2,067 s each on 16 vCPUs (AMD EPYC, Intel Xeon).", "single points in our DFT code, with searches for lower electronic states, by r²SCAN+rVV10, rev-vdW-DF2, RPBE, 5 runs (1 to 64 atoms): 229 to 1,781 s each on 16 vCPUs (AMD EPYC, Intel Xeon).", "HSE06+rVV10 single point in our DFT code, started from r²SCAN+rVV10's, with searches for lower electronic states, 5 runs (1 to 64 atoms): 45 to 113 s each on one H200.", "single points in our DFT code, with searches for lower electronic states, by r²SCAN+rVV10 (63 atoms): 209 s on 16 vCPUs (AMD EPYC).", "r²SCAN+rVV10 relaxation of the solid metal in our DFT code (1 atoms): 10 s on 8 vCPUs (AMD EPYC)."]}